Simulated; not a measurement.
{"material": "amorphous SiO₂/largely crystalline HfO₂ with an oxide layer of 75% Ac and 25% Y", "family": "dipole layers between amorphous silica and largely crystalline hafnia", "design": {"dopant": "Y", "codopant": "Ac", "share": 75}, "added_cations_1e14_per_cm2": {"Ac": 5.44, "Y": 1.81}, "method": "Learned potentials made this structure. NEP89 quenched the two films, and PET-MAD relaxed them, and then, with every mass set to 25 u, melted the middle of the stack at 5000 K, held it at 3200 K for 4.5 ps, cooled it to 1400 K in 9 ps and then to 100 K, and relaxed it. r²SCAN at 500 eV (PAW, Γ point, dipole correction) then relaxed it for up to 12 steps, towards 0.12 eV/Å. Atoms tagged 0 stayed where the potentials put them, and those tagged 2 moved as one body. The undoped stacks' and crystalline oxides' values were calculated beforehand in the DFT code, with the same PAW files. A threshold shift is the vacuum step of a blank, which is the same stack with a layer of HfO₂, less this stack's.", "check_against_measurements": "This method missed its check: for six elements, differences between mean shifts were 0.32 V off, where 0.25 was allowed and predicting no change gives 0.44. That supports a large change's direction, and not its size. The other quantities are unchecked. No measured shift was compared for Ac. Measured with Y alone, in other stacks: −0.14 V for 0.1 nm of its oxide, and −0.22 V for 0.7 nm (Zheng et al., IEEE Transactions on Electron Devices, 2022).", "limits": "There is no silicon channel, gate metal or fixed charge, and the layer was put at the interface by hand. The potentials have no explicit long-range electrostatics. PET-MAD's energies favour large dipoles more than r²SCAN's do, so it probably exaggerates differences between layers. The slab's free faces can set its gap. The melt's height is fixed by an assumed volume for each oxide, which the added thickness mostly repeats.", "note": "This is one small glass. Its step scatters from glass to glass by 0.6 to 1.2 V, depending on the layer, so only the mean of many is a prediction. A state's shares are as the DFT code divides it among the atoms, and another division would give other shares.", "zero_of_the_shifts": "The blank only adds HfO₂ to HfO₂, which should shift nothing, yet its vacuum step lies 0.26 ± 0.05 V from that of the stack with no layer, for an unknown cause. So the zero of these shifts is unsure by about that much, and those from the blank were mostly more negative than the measured ones.", "threshold_shift_of_all_cells_V": {"mean": -0.555, "standard_error": 0.07, "cells": 128, "mean_from_the_stack_with_no_layer": -0.291}, "r2SCAN": {"vacuum_step_hafnia_less_silica_eV": -0.2, "slab_gap_eV": 3.61, "highest_filled_state_shares": {"O": 0.94, "Si": 0.0, "Hf": 0.06, "Ac": 0.0, "Y": 0.0}, "lowest_empty_state_shares": {"O": 0.47, "Si": 0.02, "Hf": 0.45, "Ac": 0.05, "Y": 0.01}, "threshold_shift_V": -0.946, "largest_force_left_eV_per_angstrom": 0.178, "dopants": {"Ac": {"effective_coordination_number": 5.16, "oxygen_bond_angstrom": 2.491, "share_of_its_oxygens_on_Si": 0.38, "share_of_its_oxygens_on_Hf": 0.69}, "Y": {"effective_coordination_number": 5.01, "oxygen_bond_angstrom": 2.247, "share_of_its_oxygens_on_Si": 0.67, "share_of_its_oxygens_on_Hf": 0.67}}, "Si_O_Si_bridges": 40, "oxygens_on_one_Si": 16, "O_O_bonds": 0}, "structure_from_the_learned_potentials": {"cell_angstrom": [10.5, 10.5, 30.0], "elements": "O O O O O O O O O Si O O Si Si O Si Si Si O O O O O O O Si O O O O O Si O O O O O O O O O O Si Si Si O Si O O O Si O O O Si Si O O Si Si Si O Si O Si Si O O Si O Si Si O Hf O O Hf Hf Hf O O Hf Hf O O O O Hf O O O O Hf Hf Hf Hf Hf O O O O Hf Hf O O O Hf O Hf O O O Hf Hf O O Hf O O Hf O Hf O O O Hf Hf O O O O O O Hf O O O O O O O O O O O Ac O Ac Ac O O Y Ac O O Ac O Y O O O Ac O O", "tags": "01101110110101000101001000100111001000011100110111111101000100000100111121112212122111121122111111222112222212221121222222121221111122122212111111111111111111111111", "positions_angstrom": [[2.528, 2.356, 7.935], [3.153, 0.365, 10.606], [8.71, 10.316, 10.838], [9.384, 2.866, 5.662], [2.613, 2.682, 12.129], [0.112, 4.15, 11.967], [10.174, 10.073, 14.673], [5.701, 1.542, 8.32], [4.81, 2.462, 10.978], [1.381, 7.619, 10.046], [9.777, 0.232, 5.932], [2.672, 8.208, 10.824], [1.121, 2.605, 8.709], [2.44, 8.503, 17.037], [4.651, 5.591, 5.392], [5.046, 5.304, 8.547], [5.757, 1.38, 6.708], [9.055, 9.113, 9.848], [10.267, 6.33, 7.748], [9.182, 6.367, 12.309], [6.161, 8.542, 8.05], [0.676, 4.146, 8.552], [7.169, 9.844, 15.613], [8.3, 8.687, 6.38], [2.06, 7.514, 8.533], [2.782, 2.344, 6.316], [7.142, 3.995, 13.696], [6.246, 7.569, 5.607], [6.214, 5.723, 7.515], [7.694, 8.083, 10.009], [10.47, 8.392, 10.225], [10.178, 5.539, 11.366], [2.756, 3.814, 5.629], [6.211, 10.37, 6.233], [7.193, 1.903, 10.541], [10.495, 1.789, 7.868], [9.468, 9.701, 8.386], [2.093, 6.323, 6.223], [4.251, 1.66, 6.094], [5.169, 9.086, 10.384], [1.138, 1.96, 10.171], [0.34, 5.536, 15.129], [6.706, 8.83, 6.553], [8.045, 3.649, 6.249], [5.875, 3.603, 14.609], [4.625, 3.17, 13.635], [3.29, 5.213, 6.211], [5.567, 4.94, 15.529], [3.764, 0.117, 14.822], [5.313, 6.578, 9.656], [4.072, 3.392, 12.117], [5.733, 4.013, 9.296], [6.951, 0.158, 12.838], [1.639, 7.94, 14.002], [1.117, 7.121, 7.262], [7.884, 0.929, 11.696], [1.428, 1.684, 5.668], [7.371, 4.934, 5.42], [9.78, 4.975, 8.514], [2.052, 1.35, 11.358], [6.162, 5.963, 5.91], [6.855, 2.518, 6.272], [9.676, 9.382, 6.816], [8.59, 4.231, 7.689], [10.389, 1.69, 6.236], [6.096, 8.057, 9.542], [3.717, 4.89, 7.741], [0.492, 8.458, 6.57], [3.733, 9.447, 11.08], [9.24, 5.305, 9.993], [5.855, 2.426, 9.728], [1.476, 6.685, 15.017], [3.608, 9.096, 24.608], [3.518, 4.218, 19.284], [8.684, 4.186, 18.418], [10.205, 2.641, 20.371], [1.859, 2.696, 24.177], [1.859, 7.944, 24.175], [1.69, 10.306, 14.37], [7.111, 6.655, 24.544], [5.17, 3.101, 18.885], [3.608, 5.28, 23.077], [5.359, 7.944, 24.176], [2.455, 8.547, 18.687], [3.494, 2.841, 20.838], [5.188, 0.55, 18.7], [7.341, 7.926, 20.412], [0.112, 0.031, 23.076], [9.199, 7.09, 18.503], [3.883, 7.924, 16.53], [0.107, 3.846, 24.601], [5.358, 9.411, 22.788], [1.64, 1.767, 20.521], [5.273, 1.745, 20.428], [5.587, 6.79, 20.343], [4.109, 9.478, 19.396], [8.687, 4.046, 20.373], [8.526, 0.418, 18.561], [0.11, 6.657, 24.544], [3.61, 1.406, 24.55], [1.86, 4.16, 22.786], [8.489, 0.463, 14.534], [4.225, 5.854, 16.602], [8.861, 9.415, 22.784], [1.861, 1.433, 22.596], [8.862, 6.686, 22.589], [8.859, 2.694, 24.17], [0.11, 9.098, 24.601], [8.819, 0.916, 20.462], [7.106, 3.844, 24.597], [5.356, 1.432, 22.59], [7.11, 1.405, 24.54], [9.179, 7.2, 20.551], [2.143, 7.12, 20.526], [5.359, 6.683, 22.592], [8.809, 2.066, 15.611], [5.357, 2.694, 24.171], [8.858, 4.163, 22.782], [8.864, 1.435, 22.588], [0.108, 5.28, 23.075], [1.862, 6.682, 22.592], [7.109, 0.028, 23.075], [3.546, 0.324, 20.823], [3.609, 3.847, 24.603], [3.933, 8.069, 20.817], [7.108, 5.28, 23.075], [3.609, 0.029, 23.081], [10.181, 5.403, 20.827], [5.518, 8.261, 18.809], [4.886, 5.786, 18.577], [1.921, 5.701, 19.169], [1.992, 9.938, 16.531], [1.862, 9.408, 22.784], [8.86, 7.947, 24.172], [7.003, 0.188, 21.001], [3.609, 6.655, 24.547], [0.109, 1.405, 24.547], [5.356, 4.161, 22.781], [3.749, 5.535, 20.933], [7.11, 9.096, 24.6], [7.393, 2.504, 20.244], [3.076, 4.373, 17.142], [0.412, 8.063, 20.636], [7.173, 5.358, 20.902], [5.852, 2.382, 15.673], [0.146, 5.342, 17.69], [2.139, 2.441, 18.725], [7.308, 2.383, 17.55], [3.385, 1.823, 16.488], [5.563, 7.312, 13.313], [1.566, 1.747, 14.988], [5.459, 9.522, 14.113], [7.596, 8.856, 17.889], [1.107, 6.239, 10.848], [4.187, 4.983, 11.862], [6.941, 5.776, 12.154], [0.226, 0.251, 20.918], [3.476, 6.908, 12.821], [8.896, 1.639, 12.751], [1.334, 0.462, 12.473], [3.848, 9.234, 12.648], [10.429, 3.213, 14.013], [1.379, 7.318, 16.574], [2.937, 5.937, 14.818]]}, "structure_after_r2SCAN": {"cell_angstrom": [10.5, 10.5, 30.0], "elements": "O O O O O O O O O Si O O Si Si O Si Si Si O O O O O O O Si O O O O O Si O O O O O O O O O O Si Si Si O Si O O O Si O O O Si Si O O Si Si Si O Si O Si Si O O Si O Si Si O Hf O O Hf Hf Hf O O Hf Hf O O O O Hf O O O O Hf Hf Hf Hf Hf O O O O Hf Hf O O O Hf O Hf O O O Hf Hf O O Hf O O Hf O Hf O O O Hf Hf O O O O O O Hf O O O O O O O O O O O Ac O Ac Ac O O Y Ac O O Ac O Y O O O Ac O O", "tags": "01101110110101000101001000100111001000011100110111111101000100000100111121112212122111121122111111222112222212221121222222121221111122122212111111111111111111111111", "positions_angstrom": [[2.528, 2.356, 7.935], [3.218, 0.336, 10.499], [8.707, 10.27, 10.744], [9.384, 2.866, 5.662], [2.678, 2.645, 12.038], [0.149, 4.075, 11.866], [10.468, 9.797, 14.396], [5.701, 1.542, 8.32], [4.908, 2.377, 10.982], [1.415, 7.592, 10.058], [9.777, 0.232, 5.932], [2.703, 8.199, 10.817], [1.121, 2.605, 8.709], [2.43, 8.158, 17.099], [4.651, 5.591, 5.392], [5.046, 5.304, 8.547], [5.757, 1.38, 6.708], [9.072, 9.05, 9.822], [10.267, 6.33, 7.748], [9.312, 6.378, 12.301], [6.161, 8.542, 8.05], [0.676, 4.146, 8.552], [7.51, 9.596, 15.372], [8.3, 8.687, 6.38], [2.06, 7.514, 8.533], [2.782, 2.344, 6.316], [7.135, 3.758, 13.368], [6.246, 7.569, 5.607], [6.214, 5.723, 7.515], [7.716, 8.018, 9.965], [10.489, 8.344, 10.197], [10.259, 5.503, 11.364], [2.756, 3.814, 5.629], [6.211, 10.37, 6.233], [7.305, 1.946, 10.442], [10.495, 1.789, 7.868], [9.468, 9.701, 8.386], [2.093, 6.323, 6.223], [4.251, 1.66, 6.094], [5.204, 9.059, 10.414], [1.162, 1.91, 10.141], [0.764, 5.092, 14.95], [6.706, 8.83, 6.553], [8.045, 3.649, 6.249], [6.023, 3.43, 14.473], [4.632, 3.04, 13.653], [3.29, 5.213, 6.211], [5.88, 4.8, 15.392], [4.06, -0.397, 15.007], [5.299, 6.577, 9.639], [4.164, 3.304, 12.123], [5.736, 4.009, 9.287], [7.027, 0.165, 12.691], [1.803, 7.617, 13.916], [1.117, 7.121, 7.262], [7.965, 0.94, 11.59], [1.428, 1.684, 5.668], [7.371, 4.934, 5.42], [9.78, 4.975, 8.514], [2.122, 1.29, 11.286], [6.162, 5.963, 5.91], [6.855, 2.518, 6.272], [9.676, 9.382, 6.816], [8.59, 4.231, 7.689], [10.389, 1.69, 6.236], [6.109, 8.042, 9.543], [3.717, 4.89, 7.741], [0.492, 8.458, 6.57], [3.754, 9.436, 11.076], [9.256, 5.311, 9.991], [5.911, 2.422, 9.716], [1.745, 6.371, 14.958], [4.023, 8.447, 24.346], [3.903, 3.687, 19.153], [9.106, 3.512, 18.204], [10.59, 1.969, 20.189], [2.274, 2.046, 23.916], [2.275, 7.295, 23.914], [2.009, 9.994, 14.294], [7.526, 6.006, 24.282], [5.461, 2.482, 18.646], [4.024, 4.631, 22.815], [5.775, 7.294, 23.914], [2.498, 8.299, 18.73], [3.879, 2.195, 20.631], [5.599, -0.051, 18.35], [7.81, 7.328, 20.148], [0.528, -0.619, 22.815], [9.714, 6.407, 18.257], [4.002, 7.661, 16.891], [0.522, 3.197, 24.339], [5.773, 8.761, 22.526], [2.023, 1.14, 20.28], [5.615, 1.057, 20.156], [6.091, 6.227, 20.082], [4.59, 8.775, 18.839], [9.086, 3.36, 20.141], [8.99, -0.215, 18.298], [0.525, 6.007, 24.282], [4.026, 0.757, 24.288], [2.275, 3.51, 22.524], [8.803, 0.201, 14.273], [4.532, 5.563, 16.588], [9.277, 8.765, 22.522], [2.277, 0.784, 22.334], [9.278, 6.036, 22.328], [9.274, 2.044, 23.909], [0.525, 8.448, 24.34], [9.211, 0.246, 20.201], [7.522, 3.195, 24.335], [5.771, 0.782, 22.328], [7.526, 0.755, 24.279], [9.603, 6.493, 20.27], [2.547, 6.676, 20.328], [5.774, 6.033, 22.33], [9.178, 1.732, 15.382], [5.773, 2.045, 23.909], [9.274, 3.514, 22.521], [9.28, 0.785, 22.326], [0.524, 4.63, 22.814], [2.277, 6.032, 22.331], [7.525, -0.621, 22.813], [4.025, -0.358, 20.444], [4.025, 3.198, 24.342], [4.446, 7.484, 20.378], [7.524, 4.63, 22.814], [4.025, -0.62, 22.82], [10.613, 4.701, 20.565], [6.112, 7.609, 18.39], [5.32, 5.19, 18.444], [2.408, 5.346, 18.917], [1.99, 9.512, 16.41], [2.277, 8.759, 22.522], [9.276, 7.297, 23.91], [7.41, -0.468, 20.754], [4.024, 6.006, 24.286], [0.525, 0.756, 24.286], [5.772, 3.512, 22.52], [4.113, 4.952, 20.749], [7.525, 8.446, 24.339], [7.773, 1.833, 19.961], [3.46, 3.99, 16.944], [0.738, 7.436, 20.597], [7.609, 4.74, 20.647], [6.121, 2.17, 15.48], [0.687, 4.54, 17.516], [2.371, 2.196, 18.58], [7.654, 1.748, 17.32], [3.791, 1.463, 16.468], [5.7, 7.299, 13.131], [1.97, 1.38, 14.939], [5.732, 9.388, 13.97], [8.216, 8.207, 17.513], [1.176, 6.185, 10.796], [4.299, 4.884, 11.843], [7.096, 5.659, 12.016], [0.643, -0.385, 20.673], [3.642, 6.807, 12.775], [9.096, 1.512, 12.579], [1.454, 0.425, 12.432], [3.829, 9.298, 12.659], [10.877, 2.837, 13.793], [1.525, 6.907, 16.523], [3.314, 5.857, 14.812]]}, "run_times": ["melt and quench of 2 cells with the learned potential PET-MAD, 64 runs (164 atoms): 2,298 to 8,428 s each on 4 vCPUs (AMD EPYC, Intel Xeon).", "r²SCAN relaxation, 128 runs (164 atoms): 363 to 3,059 s each on 16 vCPUs (AMD EPYC, Intel Xeon).", "HSE06 single point, 4 runs (164 atoms): 1,008 to 1,417 s each on 16 vCPUs (AMD EPYC, Intel Xeon)."]}